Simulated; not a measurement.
{"formula": "K5BrCl4", "space_group": "C2/m", "property": "band gap under pressure", "method": {"name": "r²SCAN+rVV10, from cells of slightly less and more volume with the shape and atoms relaxed, at 0 K", "program": "dft", "known_error": "In our tests of r²SCAN on nine mostly stiff crystals without moments, the gap's dE/d ln V was on average 1.0 eV from the measured one and its dE/dP 7 meV per GPa, though a soft crystal's error per GPa can be many times that."}, "notes": ["The remaining notes are on the crystal's structure and ground state.", "The gap of a halide in r²SCAN+rVV10 is typically 25 to 35% too narrow, by our tests."], "values": {"gap_slope_with_pressure_meV_per_GPa": 158, "gap_slope_with_log_volume_eV": -3.18, "least_direct_gap_slope_with_log_volume_eV": -3.18, "hydrostatic_bulk_modulus_GPa": 20.2}, "structure": {"cell": {"a": 14.764, "b": 4.451, "c": 10.909, "beta": 119.49}, "sites": [["K", "2a", 0, 0, 0], ["K", "4i", 0.2023, 0, 0.8069], ["K", "4i", 0.3949, 0, 0.6044], ["Br", "2c", 0, 0, 0.5], ["Cl", "4i", 0.2016, 0, 0.2969], ["Cl", "4i", 0.4018, 0, 0.1001]], "relaxed_in": "r²SCAN+rVV10", "starting_structure": "a calculated one from the Alexandria database"}, "ground_state": {"method": "r²SCAN+rVV10", "program": "dft", "energy_above_hull_meV_per_atom": 3, "band_gap_eV": 5.37, "magnetic_order": "none"}, "notes_on_the_results": {"notes": ["With 2% less and more volume (steps of 0.02 in ln V), and the shape and atoms relaxed, the pressure changes by +0.42 and −0.38 GPa, which is a bulk modulus of 20.2 GPa. Each 1% of volume changes a by 0.33%, b by 0.33% and c by 0.34%, and the angles too.", "The r²SCAN+rVV10 gap changes by +65 meV when squeezed and by −63 meV when stretched, so dE/d ln V is −3.18 eV and dE/dP is 157.8 meV per GPa.", "The gap stays direct, so the least direct gap has nearly the same slope."]}, "run_times": {"this_property": ["r²SCAN+rVV10 relaxation in a fixed cell, 7 runs (10 atoms, 120 k-points): from 7 s (1 step) to 13 s (2 steps) on 16 vCPUs (Intel Xeon), summing to 78 s.", "r²SCAN+rVV10 single point with band energies, 3 runs (10 atoms, 30 k-points, bands at 59 k-points): 6 to 9 s each on 16 vCPUs (Intel Xeon), summing to 22 s.", "Together these used 27 vCPU-minutes."]}}